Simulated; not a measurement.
{"formula": "AuSn3As2", "space_group": "Immm", "property": "plasma frequency and Fermi velocity", "method": {"name": "r²SCAN", "program": "The DFT code and BoltzTraP2 26.3.1", "known_error": "In our tests on 28 metals, its plasma frequencies missed the measured ones by 13% in the median and were mostly too high, most of all in the magnets Fe and FeSn, at 1.7 and 2.6 times the measured."}, "notes": ["BoltzTraP2 interpolated the bands from 1734 irreducible k-points. The sums over the Fermi surface are at 300 K, without spin–orbit coupling. The plasma frequency is Drude's, unscreened. All electrons are taken to have one mean free path λ, which isn't calculated. Correlations that make electrons heavier are left out."], "values": {"plasma_frequency_eV": 6.55, "rms_fermi_velocity_1e5_m_per_s": 9.61, "resistivity_times_mean_free_path_1e-16_ohm_m2": 11.7, "lowest_plasma_frequency_eV": 5.99, "highest_plasma_frequency_eV": 7.48, "resistivity_times_mean_free_path_along_best_axis_1e-16_ohm_m2": 9.12, "resistivity_times_mean_free_path_along_worst_axis_1e-16_ohm_m2": 13.9}, "structure": {"cell": {"a": 3.999, "b": 5.713, "c": 12.335}, "sites": [["Au", "2a", 0, 0, 0], ["Sn", "2d", 0.5, 0, 0.5], ["Sn", "4j", 0.5, 0, 0.1664], ["As", "4i", 0, 0, 0.3304]], "relaxed_in": "r²SCAN", "starting_structure": "a calculated one from the Alexandria database"}, "ground_state": {"method": "r²SCAN", "program": "dft", "energy_above_hull_meV_per_atom": 44, "magnetic_order": "none"}, "notes_on_the_results": {"notes": ["The plasma frequency is 7.48 eV along b, 6.07 along a and 5.99 along c, with a root mean square of 6.55. On their own k-mesh, these sums have 0.42 states per eV and atom at the Fermi level.", "The resistivity times λ is 9.12 × 10⁻¹⁶ Ω m² along b, 13.5 along a and 13.9 along c, with a harmonic mean of 11.7."]}, "run_times": {"this_property": ["r²SCAN single point with band energies (6 atoms, 320 k-points, bands at 98 k-points): 16 s on 4 vCPUs (AMD EPYC).", "r²SCAN single point with band energies, 6 runs (6 atoms, 320 k-points): from 9 s (bands at 249 k-points) to 23 s (bands at 1,734 k-points) on 16 vCPUs (AMD EPYC), summing to 78 s.", "BoltzTraP2, band interpolation and Boltzmann transport, 4 runs (6 atoms, 5 bands): from 12 s (639 irreducible k-points) to 23 s (1,734 irreducible k-points) on 4 vCPUs (AMD EPYC), summing to 67 s.", "Together these used 26 vCPU-minutes."]}}